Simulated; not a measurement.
{"formula": "Pb2O(CO3)", "space_group": "P2_12_12_1", "property": "band gap", "method": {"name": "HSE06, without phonons or spin–orbit coupling, but for the values that name the coupling", "program": "dft", "known_error": "In our tests on 56 compounds of Tl, Pb or Bi, HSE06 without spin–orbit coupling missed the measured gap by 0.5 eV on average, and was usually too wide."}, "notes": ["HSE06's band edges were sought on its k-mesh, at points where the ground state's bands lie at or near their edges, and where its own levels pointed to a narrower gap. So a place that symmetry doesn't fix is usually taken from those bands, and is only rough.", "The change that spin–orbit coupling makes to the gap is from HSE06 made self-consistent with it.", "In our tests on 16 gaps under 4 eV, HSE06 with the coupling was 0.2 eV narrower than measured on average, and it can be 1 eV narrower in an ionic crystal.", "Coordinates of k are in the reciprocal axes of the conventional cell."], "values": {"band_gap_eV": 4.51, "gap_type": "indirect", "valence_top_at": "Γ", "conduction_bottom_at": "near k = (0, 0.37, 0)", "least_direct_gap_eV": 4.57, "least_direct_gap_at": "near k = (0, 0.33, 0)", "band_gap_with_spin_orbit_eV": 4.21, "least_direct_gap_with_spin_orbit_eV": 4.27}, "structure": {"cell": {"a": 5.154, "b": 9.412, "c": 9.29}, "sites": [["Pb", "4a", 0.0116, 0.0479, 0.0745], ["Pb", "4a", 0.0454, 0.2393, 0.6536], ["C", "4a", 0.0093, 0.5037, 0.1069], ["O", "4a", 0.0159, 0.4933, 0.9676], ["O", "4a", 0.0429, 0.8172, 0.0683], ["O", "4a", 0.2072, 0.9997, 0.3264], ["O", "4a", 0.2237, 0.517, 0.1768]], "relaxed_in": "r²SCAN", "starting_structure": "a measured one from the Crystallography Open Database"}, "ground_state": {"method": "r²SCAN", "program": "dft", "energy_above_hull_meV_per_atom": 0, "band_gap_eV": 3.88, "band_gap_with_spin_orbit_eV": 3.56, "magnetic_order": "none"}, "notes_on_the_results": {"notes": ["At their nearest, the two edges' k-points lie 0.25 Å⁻¹ apart."]}, "run_times": {"this_property": ["HSE06 single point with band energies, 2 runs (28 atoms): 38 s (8 k-points, bands at 3 k-points) and 86 s (12 k-points, bands at 8 k-points) on 16 vCPUs (AMD EPYC).", "HSE06+SOC single point with band energies (28 atoms, 8 k-points, bands at 3 k-points): 4.4 min on 32 vCPUs (AMD EPYC).", "Together these used 2.9 vCPU-hours."]}}